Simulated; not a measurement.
{"formula": "TlPuO4", "space_group": "P2_1/c", "property": "electric field gradients and quadrupole couplings", "method": {"name": "r²SCAN+U (U = 1 eV on Pu)", "program": "dft", "known_error": "In our tests on 74 crystals, none a known magnet or with a U, 83 quadrupole couplings lay typically 10% from the measured ones, but small ones can be far off, and in four salts with nearly degenerate d orbitals Fe's Mössbauer splittings were mostly 1.6 to 3 times too large."}, "notes": ["The gradients are for atoms at rest. Vzz is the tensor's principal value of largest size. A coupling is the size of eQVzz/h, for the isotope's tabulated quadrupole moment Q (Stone, IAEA, INDC(NDS)-0833, 2021). A site's number counts its element's sites in the structure's order.", "Spin–orbit coupling is left out, which can move the gradients at and beside Tl and Pu. In our tests it moved some heavy elements' by next to nothing, and Bi's in Bi₂Se₃ by over half.", "We haven't compared a gradient at Tl with measurement, so the known error doesn't cover it.", "The gradients are those of the magnetic state, whose order, uneven filling of the orbitals or slight distortion can give a site a gradient or an asymmetry that the structure's symmetry forbids. Where it makes a site's atoms differ, the largest is given. An NQR line leaves out the hyperfine field of that order, which would split it.", "The remaining notes are on the crystal's structure and ground state.", "With spin–orbit coupling a gap in r²SCAN+U is usually too narrow, so it needn't be nearer the real one than the gap without.", "r²SCAN+U can choose the wrong magnetic order, or give one to a crystal that really has none."], "caution": "Some of these results are doubtful; see the notes after them.", "structure": {"cell": {"a": 6.217, "b": 5.861, "c": 5.532, "beta": 93.57}, "sites": [["Tl", "2a", 0, 0, 0], ["Pu", "2d", 0.5, 0, 0.5], ["O", "4e", 0.2236, 0.094, 0.5213], ["O", "4e", 0.4122, 0.6685, 0.7115]], "relaxed_in": "r²SCAN+U (U = 1 eV on Pu)", "starting_structure": "a calculated one from the Alexandria database"}, "values": {"sites": {"Tl": {"Vzz_1e21_V_per_m2": -8.22, "asymmetry": 0.85}, "Pu": {"Vzz_1e21_V_per_m2": null}, "O1": {"Vzz_1e21_V_per_m2": 5.54, "asymmetry": 0.56, "Vzz_axis": "towards a neighbouring Pu", "isotope": "17O", "quadrupole_coupling_size_MHz": 3.43, "highest_NQR_line_MHz": 0.975}, "O2": {"Vzz_1e21_V_per_m2": 6.03, "asymmetry": 0.51, "Vzz_axis": "towards a neighbouring Pu", "isotope": "17O", "quadrupole_coupling_size_MHz": 3.74, "highest_NQR_line_MHz": 1.07}}}, "ground_state": {"method": "r²SCAN+U", "program": "dft", "energy_above_hull_meV_per_atom": 212, "magnetic_order": "antiferromagnetic"}, "notes_on_the_results": {"notes": ["In 10²¹ V/m², Vzz comes out as +78.7 (asymmetry 0.51) at Pu. That isn't given as a value, since the f shell may be partly filled, and this calculation can't be relied on for which of its orbitals are filled.", "By Löwdin's projections, O1's p orbital along the axis of Vzz holds 1.41 electrons, and the two across it 1.55 each on average; O2's p orbital along the axis of Vzz holds 1.43 electrons, and the two across it 1.59 each on average. These counts move charge from anions to cations, so they compare only between sites with like neighbours, and to about 0.03 electron. In our tests an imbalance of under 0.2 electron followed the gradient poorly.", "Where the asymmetry is near 1, Vzz's sign and axis say little.", "The remaining notes are on the crystal's structure and ground state.", "The ground state's moments on plutonium are the spins alone, without the orbital moments that spin–orbit coupling brings. The real moments on plutonium, and their order, may be quite different, or they may vanish.", "The electrons with a U may settle in several states, and this is the lowest that a search found in this cell."]}, "run_times": {"this_property": ["r²SCAN+U single point with electric field gradients (12 atoms, 200 k-points, spin-polarised): 79 s on 16 vCPUs (Intel Xeon).", "r²SCAN+U single point (12 atoms, 200 k-points, spin-polarised): 60 s on 16 vCPUs (Intel Xeon).", "Together these used 37 vCPU-minutes."]}}